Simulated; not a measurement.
{"material": "amorphous SiO₂/largely crystalline HfO₂ with an oxide layer of 75% Nb and 25% Mo", "family": "dipole layers between amorphous silica and largely crystalline hafnia", "design": {"dopant": "Mo", "codopant": "Nb", "share": 75}, "added_cations_1e14_per_cm2": {"Mo": 1.81, "Nb": 5.44}, "method": "Learned potentials made this structure. NEP89 quenched the two films, and PET-MAD relaxed them, and then, with every mass set to 25 u, melted the middle of the stack at 5000 K, held it at 3200 K for 4.5 ps, cooled it to 1400 K in 9 ps and then to 100 K, and relaxed it. r²SCAN at 500 eV (PAW, Γ point, dipole correction) then relaxed it for up to 12 steps, towards 0.12 eV/Å. Atoms tagged 0 stayed where the potentials put them, and those tagged 2 moved as one body. The undoped stacks' and crystalline oxides' values were calculated beforehand in the DFT code, with the same PAW files. A threshold shift is the vacuum step of a blank, which is the same stack with a layer of HfO₂, less this stack's.", "check_against_measurements": "This method missed its check: for six elements, differences between mean shifts were 0.32 V off, where 0.25 was allowed and predicting no change gives 0.44. That supports a large change's direction, and not its size. The other quantities are unchecked. No measured shift was compared for Mo. No measured shift was compared for Nb.", "limits": "There is no silicon channel, gate metal or fixed charge, and the layer was put at the interface by hand. The potentials have no explicit long-range electrostatics. PET-MAD's energies favour large dipoles more than r²SCAN's do, so it probably exaggerates differences between layers. The slab's free faces can set its gap. The melt's height is fixed by an assumed volume for each oxide, which the added thickness mostly repeats.", "note": "This is one small glass. Its step scatters from glass to glass by 0.6 to 1.2 V, depending on the layer, so only the mean of many is a prediction. A state's shares are as the DFT code divides it among the atoms, and another division would give other shares.", "zero_of_the_shifts": "The blank only adds HfO₂ to HfO₂, which should shift nothing, yet its vacuum step lies 0.26 ± 0.05 V from that of the stack with no layer, for an unknown cause. So the zero of these shifts is unsure by about that much, and those from the blank were mostly more negative than the measured ones. This layer's mean shift is negative from the blank and positive from the stack with no layer, so the calculation doesn't show which way it moves a threshold.", "threshold_shift_of_all_cells_V": {"mean": -0.178, "standard_error": 0.065, "cells": 124, "mean_from_the_stack_with_no_layer": 0.084}, "r2SCAN": {"vacuum_step_hafnia_less_silica_eV": -0.599, "slab_gap_eV": 2.32, "highest_filled_state_shares": {"O": 0.96, "Si": 0.0, "Hf": 0.04, "Nb": 0.0, "Mo": 0.0}, "lowest_empty_state_shares": {"O": 0.35, "Si": 0.0, "Hf": 0.03, "Nb": 0.08, "Mo": 0.54}, "threshold_shift_V": -0.99, "largest_force_left_eV_per_angstrom": 0.079, "dopants": {"Mo": {"effective_coordination_number": 4.3, "oxygen_bond_angstrom": 1.811, "share_of_its_oxygens_on_Si": 0.0, "share_of_its_oxygens_on_Hf": 0.44}, "Nb": {"effective_coordination_number": 4.76, "oxygen_bond_angstrom": 1.919, "share_of_its_oxygens_on_Si": 0.08, "share_of_its_oxygens_on_Hf": 0.58}}, "Si_O_Si_bridges": 47, "oxygens_on_one_Si": 2, "O_O_bonds": 0}, "structure_from_the_learned_potentials": {"cell_angstrom": [10.5, 10.5, 30.0], "elements": "O Si O O Si O O O O O O O Si Si O O Si Si O O Si O O O O O O Si Si O Si Si O Si Si Si O Si O O O Si Si O O O O O Si Si O O Si Si O O O O O O Si O O O O Si O O O O Si O O O O Hf O O Hf O O O O O O O Hf O O O O O O Hf O O O O Hf O O O Hf Hf O O Hf Hf O O O O O O O O Hf O Hf O Hf Hf O Hf O Hf O Hf O Hf Hf O Hf O O Hf O Hf Hf O O Hf O Hf O O O O O O O O Nb Mo O O Nb Nb O O O O Nb Nb O Mo O O O O O O Nb", "tags": "11101010001001110000010010011111101100010101111100010010000101001011001012222211221111222121212211221211112221111112122212222121211121212221121111111111111111111111111111111", "positions_angstrom": [[2.221, 5.282, 10.092], [1.731, 8.251, 12.96], [10.191, 1.669, 10.785], [10.174, 3.996, 5.21], [5.928, 1.756, 11.752], [6.128, 1.006, 5.688], [5.651, 1.616, 10.153], [4.032, 7.667, 8.311], [0.287, 7.834, 7.526], [8.171, 8.088, 7.875], [4.436, 2.578, 19.199], [9.475, 1.37, 5.601], [5.433, 10.312, 6.582], [3.114, 4.069, 9.475], [9.88, 8.494, 9.871], [8.734, 10.118, 11.547], [9.619, 8.668, 8.275], [2.504, 10.096, 6.844], [2.319, 4.42, 5.588], [2.261, 8.677, 6.041], [0.765, 8.012, 5.981], [6.838, 7.156, 9.875], [1.303, 0.606, 6.471], [10.314, 9.224, 5.37], [8.398, 7.577, 11.923], [5.412, 8.695, 6.264], [7.575, 3.194, 5.512], [2.655, 6.346, 11.207], [4.638, 9.432, 11.923], [4.602, 4.169, 10.136], [6.86, 7.161, 11.493], [8.68, 1.101, 10.934], [10.236, 4.075, 9.796], [4.936, 7.294, 7.007], [5.131, 4.659, 11.608], [0.634, 2.998, 10.628], [6.409, 2.52, 7.814], [6.594, 1.3, 8.875], [6.242, 6.45, 7.454], [2.095, 2.817, 9.857], [8.523, 5.543, 8.434], [9.493, 8.71, 11.441], [10.264, 0.127, 6.255], [8.084, 1.1, 9.426], [0.905, 3.337, 12.206], [3.206, 9.014, 12.703], [6.465, 5.595, 11.836], [5.767, 8.239, 12.091], [9.132, 2.937, 5.918], [0.816, 5.0, 5.842], [6.099, 10.469, 8.065], [2.589, 7.757, 10.375], [6.217, 2.586, 6.189], [9.75, 4.507, 8.307], [1.695, 6.704, 12.451], [9.269, 3.171, 7.522], [0.504, 5.069, 7.44], [4.152, 6.164, 6.13], [0.719, 6.55, 5.278], [4.343, 9.557, 10.326], [3.755, 4.588, 6.361], [3.96, 5.743, 11.991], [2.544, 9.824, 8.436], [3.454, 4.271, 7.925], [0.35, 8.868, 12.354], [7.463, 6.754, 8.447], [5.361, 3.193, 12.33], [7.57, 1.834, 11.893], [3.888, 0.28, 6.441], [4.923, 3.544, 5.862], [3.365, 8.727, 9.336], [9.679, 10.195, 7.718], [10.079, 4.265, 21.152], [2.708, 2.502, 22.77], [10.482, 2.493, 22.965], [4.112, 7.743, 23.26], [2.74, 0.744, 24.721], [7.992, 0.745, 24.722], [5.872, 2.477, 20.634], [6.874, 0.703, 20.68], [10.476, 5.99, 22.969], [7.986, 4.244, 24.736], [1.657, 8.128, 14.599], [2.05, 3.027, 19.832], [1.647, 9.051, 19.492], [6.211, 8.318, 16.236], [9.359, 4.24, 23.261], [2.736, 4.242, 24.731], [0.302, 0.738, 24.78], [7.5, 6.978, 17.768], [2.7, 5.987, 22.773], [2.141, 6.038, 19.806], [7.95, 5.988, 22.775], [6.341, 5.745, 20.906], [7.959, 2.504, 22.775], [10.483, 9.488, 22.961], [9.871, 2.155, 19.065], [8.297, 6.033, 19.999], [1.45, 2.492, 24.353], [7.989, 7.741, 24.726], [9.216, 9.57, 19.339], [5.548, 7.748, 24.79], [3.082, 7.784, 19.382], [10.488, 7.813, 16.674], [9.539, 0.786, 21.163], [4.272, 7.686, 17.734], [4.112, 4.244, 23.26], [6.701, 2.496, 24.357], [5.229, 9.492, 22.968], [8.402, 0.704, 17.143], [6.835, 7.836, 20.791], [10.042, 1.253, 14.202], [4.641, 2.568, 15.958], [4.522, 4.322, 21.147], [2.475, 2.682, 14.528], [0.298, 7.741, 24.785], [3.436, 4.425, 19.428], [5.552, 0.744, 24.783], [9.364, 7.739, 23.257], [5.545, 4.244, 24.789], [5.628, 9.555, 20.629], [4.118, 0.746, 23.256], [2.737, 7.741, 24.728], [6.696, 5.993, 24.36], [5.233, 2.497, 22.968], [3.058, 1.078, 19.539], [5.226, 5.996, 22.974], [0.213, 9.589, 20.743], [2.707, 9.491, 22.772], [10.389, 5.9, 20.071], [5.731, 6.331, 17.085], [4.371, 0.786, 21.135], [1.449, 9.488, 24.353], [1.53, 0.73, 20.778], [7.959, 9.491, 22.773], [0.331, 2.444, 20.716], [0.295, 4.24, 24.787], [9.369, 0.74, 23.255], [6.699, 9.493, 24.355], [6.085, 4.436, 16.634], [9.958, 7.373, 18.518], [1.445, 5.988, 24.357], [4.23, 7.951, 21.015], [8.365, 0.935, 19.193], [6.934, 2.358, 18.706], [3.06, 4.239, 17.327], [5.863, 0.77, 16.902], [7.556, 2.044, 15.205], [9.97, 7.722, 21.114], [9.91, 6.157, 15.938], [7.068, 3.983, 20.91], [6.697, 9.319, 18.806], [6.703, 2.653, 16.756], [8.737, 0.424, 15.347], [3.799, 9.578, 15.976], [5.226, 0.4, 12.4], [0.553, 2.842, 14.042], [8.133, 7.854, 19.257], [4.33, 6.513, 15.459], [1.882, 7.513, 17.186], [7.656, 9.999, 14.477], [9.911, 4.116, 14.481], [3.164, 7.862, 15.828], [10.041, 4.375, 16.669], [8.454, 3.647, 16.999], [2.959, 2.731, 16.337], [9.896, 9.534, 15.885], [4.227, 9.866, 19.043], [0.133, 4.857, 18.352], [0.81, 2.999, 16.224], [2.662, 1.363, 17.459], [5.203, 5.716, 19.085], [5.377, 9.575, 17.234]]}, "structure_after_r2SCAN": {"cell_angstrom": [10.5, 10.5, 30.0], "elements": "O Si O O Si O O O O O O O Si Si O O Si Si O O Si O O O O O O Si Si O Si Si O Si Si Si O Si O O O Si Si O O O O O Si Si O O Si Si O O O O O O Si O O O O Si O O O O Si O O O O Hf O O Hf O O O O O O O Hf O O O O O O Hf O O O O Hf O O O Hf Hf O O Hf Hf O O O O O O O O Hf O Hf O Hf Hf O Hf O Hf O Hf O Hf Hf O Hf O O Hf O Hf Hf O O Hf O Hf O O O O O O O O Nb Mo O O Nb Nb O O O O Nb Nb O Mo O O O O O O Nb", "tags": "11101010001001110000010010011111101100010101111100010010000101001011001012222211221111222121212211221211112221111112122212222121211121212221121111111111111111111111111111111", "positions_angstrom": [[2.265, 5.358, 10.128], [1.766, 8.414, 12.942], [10.227, 1.773, 10.832], [10.174, 3.996, 5.21], [5.966, 1.807, 11.737], [6.128, 1.006, 5.688], [5.658, 1.641, 10.146], [4.032, 7.667, 8.311], [0.287, 7.834, 7.526], [8.171, 8.088, 7.875], [4.608, 3.668, 18.978], [9.475, 1.37, 5.601], [5.433, 10.312, 6.582], [3.135, 4.133, 9.485], [9.881, 8.504, 9.86], [8.77, 10.19, 11.517], [9.619, 8.668, 8.275], [2.504, 10.096, 6.844], [2.319, 4.42, 5.588], [2.261, 8.677, 6.041], [0.765, 8.012, 5.981], [6.852, 7.166, 9.876], [1.303, 0.606, 6.471], [10.314, 9.224, 5.37], [8.421, 7.639, 11.922], [5.412, 8.695, 6.264], [7.575, 3.194, 5.512], [2.693, 6.404, 11.272], [4.705, 9.488, 11.893], [4.627, 4.237, 10.14], [6.896, 7.191, 11.492], [8.718, 1.18, 10.919], [10.23, 4.13, 9.788], [4.936, 7.294, 7.007], [5.162, 4.701, 11.62], [0.667, 3.092, 10.606], [6.409, 2.52, 7.814], [6.594, 1.3, 8.875], [6.242, 6.45, 7.454], [2.11, 2.877, 9.82], [8.523, 5.543, 8.434], [9.504, 8.77, 11.416], [10.264, 0.127, 6.255], [8.1, 1.14, 9.416], [0.998, 3.654, 12.08], [3.284, 9.123, 12.718], [6.497, 5.633, 11.848], [5.808, 8.282, 12.063], [9.132, 2.937, 5.918], [0.816, 5.0, 5.842], [6.099, 10.469, 8.065], [2.624, 7.811, 10.427], [6.217, 2.586, 6.189], [9.75, 4.507, 8.307], [1.802, 6.826, 12.565], [9.269, 3.171, 7.522], [0.504, 5.069, 7.44], [4.152, 6.164, 6.13], [0.719, 6.55, 5.278], [4.38, 9.584, 10.3], [3.755, 4.588, 6.361], [3.993, 5.772, 12.03], [2.544, 9.824, 8.436], [3.454, 4.271, 7.925], [0.397, 8.942, 12.253], [7.463, 6.754, 8.447], [5.379, 3.228, 12.319], [7.601, 1.93, 11.848], [3.888, 0.28, 6.441], [4.923, 3.544, 5.862], [3.384, 8.742, 9.337], [9.679, 10.195, 7.718], [10.236, 5.342, 20.926], [2.86, 3.592, 22.533], [10.634, 3.584, 22.728], [4.264, 8.833, 23.023], [2.892, 1.835, 24.484], [8.143, 1.835, 24.484], [6.033, 3.556, 20.42], [7.015, 1.758, 20.456], [10.628, 7.08, 22.732], [8.137, 5.334, 24.498], [1.627, 8.628, 14.562], [2.218, 4.102, 19.583], [1.762, 10.075, 19.301], [6.344, 9.359, 16.002], [9.51, 5.33, 23.023], [2.888, 5.332, 24.493], [0.453, 1.829, 24.542], [7.707, 8.052, 17.5], [2.851, 7.078, 22.536], [2.299, 7.102, 19.6], [8.101, 7.078, 22.538], [6.516, 6.836, 20.688], [8.11, 3.594, 22.537], [10.634, 10.578, 22.724], [10.043, 3.243, 18.832], [8.451, 7.114, 19.768], [1.601, 3.583, 24.115], [8.14, 8.831, 24.488], [9.349, 10.641, 19.113], [5.699, 8.838, 24.553], [3.208, 8.85, 19.128], [10.669, 8.715, 16.434], [9.694, 1.882, 20.928], [4.437, 8.696, 17.485], [4.264, 5.334, 23.022], [6.852, 3.586, 24.12], [5.38, 10.583, 22.731], [8.485, 1.73, 16.981], [7.009, 8.93, 20.564], [10.241, 2.086, 14.166], [4.895, 3.664, 15.736], [4.671, 5.406, 20.922], [2.71, 3.78, 14.329], [0.449, 8.832, 24.548], [3.6, 5.507, 19.211], [5.704, 1.834, 24.545], [9.516, 8.829, 23.02], [5.696, 5.334, 24.552], [5.762, 10.614, 20.378], [4.269, 1.836, 23.019], [2.888, 8.831, 24.49], [6.848, 7.083, 24.123], [5.385, 3.587, 22.73], [3.231, 2.167, 19.302], [5.377, 7.086, 22.737], [0.349, 10.668, 20.518], [2.858, 10.582, 22.535], [10.553, 6.988, 19.869], [5.941, 7.334, 16.879], [4.518, 1.867, 20.888], [1.6, 10.579, 24.115], [1.682, 1.801, 20.505], [8.11, 10.582, 22.536], [0.506, 3.532, 20.485], [0.446, 5.33, 24.549], [9.52, 1.83, 23.018], [6.85, 10.583, 24.117], [6.366, 5.46, 16.46], [10.133, 8.419, 18.308], [1.596, 7.078, 24.119], [4.384, 9.016, 20.764], [8.536, 2.027, 19.003], [7.087, 3.413, 18.502], [3.248, 5.333, 17.096], [5.972, 1.795, 16.671], [7.728, 2.988, 14.968], [10.092, 8.811, 20.89], [9.999, 7.052, 15.761], [7.22, 5.068, 20.687], [6.795, 10.34, 18.556], [6.895, 3.632, 16.534], [8.845, 1.351, 15.206], [3.888, 10.502, 15.674], [5.289, 0.443, 12.38], [0.75, 3.682, 13.979], [8.291, 8.927, 19.009], [4.542, 7.463, 15.264], [2.059, 8.527, 17.069], [7.778, 10.929, 14.31], [10.137, 5.01, 14.247], [3.331, 8.764, 15.645], [10.245, 5.318, 16.518], [8.675, 4.54, 16.766], [3.208, 3.813, 16.119], [9.946, 10.436, 15.804], [4.33, 10.906, 18.791], [0.294, 5.894, 18.178], [1.035, 3.951, 16.071], [2.919, 2.416, 17.201], [5.393, 6.768, 18.852], [5.481, 10.592, 16.982]]}, "run_times": ["melt and quench of 2 cells with the learned potential PET-MAD, 64 runs (173 atoms): 2,499 to 8,274 s each on 4 vCPUs (AMD EPYC, Intel Xeon).", "r²SCAN relaxation, 127 runs (173 atoms): 129 to 1,338 s each on 16 vCPUs (AMD EPYC, Intel Xeon).", "HSE06 single point, 4 runs (173 atoms): 445 to 1,099 s each on 16 vCPUs (AMD EPYC, Intel Xeon)."]}